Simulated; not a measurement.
{"formula": "Ba6Hf5S16", "space_group": "I4/mmm", "property": "vacancy", "of": {"defect": "Ba vacancy", "charge": 0}, "method": {"name": "r²SCAN+rVV10 supercell, relaxed in a fixed cell", "program": "dft", "known_error": "In 25 pure metals the vacancy's energy was 0.3 eV from the measured one on average and up to 1.1 eV off, and five vacancies other than O's in compounds with a gap were 0.2 to 1.1 eV too low; no alloy or metallic compound was checked, and of magnetic compounds only two oxides, whose O vacancies were 0.3 and 0.9 eV too high."}, "notes": ["Only the neutral defect was calculated, though in a crystal with a gap a charged one may cost less.", "An element's sites are numbered in the order in which the structure lists them.", "The values leave out spin–orbit coupling."], "caution": "The crystal's structure or ground state is in some doubt; see the notes after the results.", "values": {"formation_energy_with_its_atom_put_in_its_element_eV": null, "element_as": null, "change_of_net_moment_muB": null}, "structure": {"cell": {"a": 4.968, "c": 55.343}, "sites": [["Ba", "4e", 0, 0, 0.2821], ["Ba", "4e", 0, 0, 0.3672], ["Ba", "4e", 0, 0, 0.4555], ["Hf", "2a", 0, 0, 0], ["Hf", "4e", 0, 0, 0.0903], ["Hf", "4e", 0, 0, 0.1813], ["S", "4c", 0, 0.5, 0], ["S", "4e", 0, 0, 0.045], ["S", "4e", 0, 0, 0.135], ["S", "4e", 0, 0, 0.2261], ["S", "8g", 0, 0.5, 0.0897], ["S", "8g", 0, 0.5, 0.1788]], "relaxed_in": "r²SCAN+rVV10", "starting_structure": "a calculated one from the Materials Project"}, "ground_state": {"method": "r²SCAN+rVV10", "program": "dft", "energy_above_hull_meV_per_atom": 17, "magnetic_order": "none"}, "notes_on_the_results": {"notes": ["Its energy isn't settled. Of the 112 atoms over 5.6 Å away, it moves 2 by more than the 0.5 Å that is allowed. The largest such move is S's 0.52 Å, so the supercell may be too small for it, or the crystal unstable. The crystal itself has a lower form, into which the defect lets it relax. With the atom put back, the supercell of 135 atoms relaxes to 7 meV per atom under the crystal, or 0.96 eV in all. There S has moved furthest, by 0.53 Å, and to within 0.1 Å the space group is P1. In a supercell of 135 atoms that repeats every 11.1 Å, the calculation gave 7.06 eV for the vacancy on Ba1, against bcc Ba (space group Im-3m). That is after 0.44 eV was taken off, by an estimate, for electrons or holes that crowd the bands. The vacancy is set against the supercell relaxed without it, which lies 0.96 eV under the undistorted crystal. A lone vacancy's energy in this crystal may be very different, so nothing here counts as a value. A learned potential (PET-OMat) finds the crystal itself ready to distort, as DFT does, so DFT started from the undistorted crystal. There was no general search for other minima, and one may be lower. 11 further starting structures for DFT had a new bond between two of the vacancy's anions. Those gave no clearly lower form.", "The remaining notes are on the crystal's structure and ground state.", "At its size, the gap in r²SCAN+rVV10 is typically 20 to 40% too narrow, by our tests, and can be under half the real one."]}, "run_times": {"this_property": ["The learned potential PET-OMat, relaxations of a supercell with a vacancy (134 atoms, 3 defect positions): 4.1 min on 16 vCPUs (AMD EPYC).", "r²SCAN+rVV10 relaxation in a fixed cell, 17 runs (4 k-points): from 2.7 min (135 atoms, 6 steps) to 7.2 min (134 atoms, spin-polarised, 7 steps) on 16 vCPUs (AMD EPYC), summing to 76 min.", "r²SCAN+rVV10 single point, 31 runs: from 2.4 min (134 atoms, 4 k-points, spin-polarised) to 8.0 min (134 atoms, 16 k-points) on 16 vCPUs, summing to 1.8 h.", "r²SCAN+rVV10 single point, 2 runs (27 atoms): 37 s (20 k-points) and 90 s (80 k-points) on 4 vCPUs (Intel Xeon 6975P-C).", "Together these used 50 vCPU-hours.", "Its runs, timed or not, include those on the perfect crystal, but not any shared ones behind its element's energy."]}}